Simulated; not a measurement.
{"formula": "Sr3ScBi3", "space_group": "C2/m", "property": "band gap under pressure", "method": {"name": "r²SCAN+rVV10, from cells of slightly less and more volume with the shape and atoms relaxed, at 0 K", "program": "dft", "known_error": "In our tests of r²SCAN on nine mostly stiff crystals without moments, the gap's dE/d ln V was on average 1.0 eV from the measured one and its dE/dP 7 meV per GPa, though a soft crystal's error per GPa can be many times that."}, "notes": ["The slopes leave out spin–orbit coupling, which can change them.", "The remaining notes are on the crystal's structure and ground state.", "Without spin–orbit coupling, the gap in r²SCAN+rVV10 of a compound of Pb, Bi or Po can be far wider than the real one, as it is in PbTe and Bi₂Te₃.", "With spin–orbit coupling a gap in r²SCAN+rVV10 is usually too narrow, so it needn't be nearer the real one than the gap without."], "caution": "Some of these results are doubtful; see the notes after them.", "structure": {"cell": {"a": 9.334, "b": 14.138, "c": 8.293, "beta": 98.24}, "sites": [["Sr", "4g", 0, 0.1659, 0], ["Sr", "4h", 0, 0.2266, 0.5], ["Sr", "4i", 0.3996, 0, 0.1528], ["Sc", "4i", 0.1886, 0, 0.6423], ["Bi", "4i", 0.1041, 0, 0.2947], ["Bi", "8j", 0.1803, 0.335, 0.215]], "relaxed_in": "r²SCAN+rVV10", "starting_structure": "a calculated one from the Alexandria database"}, "values": {"gap_slope_with_pressure_meV_per_GPa": -45.5, "gap_slope_with_log_volume_eV": 1.41, "least_direct_gap_slope_with_log_volume_eV": 0.8, "hydrostatic_bulk_modulus_GPa": 30.9}, "ground_state": {"method": "r²SCAN+rVV10", "program": "dft", "energy_above_hull_meV_per_atom": 66, "band_gap_eV": 0.88, "band_gap_with_spin_orbit_eV": 0.66, "magnetic_order": "none"}, "notes_on_the_results": {"notes": ["With 2% less and more volume (steps of 0.02 in ln V), and the shape and atoms relaxed, the pressure changes by +0.64 and −0.59 GPa, which is a bulk modulus of 30.9 GPa. Each 1% of volume changes a by 0.31%, b by 0.43% and c by 0.27%, and the angles too.", "The r²SCAN+rVV10 gap changes by −29 meV when squeezed and by +28 meV when stretched, so dE/d ln V is 1.41 eV and dE/dP is −45.5 meV per GPa.", "The least direct gap changes by −16 meV when squeezed and by +16 meV when stretched, so its dE/d ln V is 0.80 eV and its dE/dP is −25.7 meV per GPa.", "A slope of under 1 eV in the volume is within the method's error, so even its sign is unsure."]}, "run_times": {"this_property": ["r²SCAN+rVV10 relaxation in a fixed cell, 7 runs (14 atoms, 80 k-points): from 9 s (1 step) to 43 s (4 steps) on 16 vCPUs, summing to 2.8 min.", "r²SCAN+rVV10 single point with band energies, 3 runs (14 atoms, 48 k-points): from 9 s (bands at 35 k-points) to 20 s (bands at 36 k-points) on 16 vCPUs, summing to 48 s.", "Together these used 57 vCPU-minutes."]}}